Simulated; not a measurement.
{"material": "amorphous TiO₂ on Ge", "family": "amorphous insulators on silicon, germanium and other cubic channels", "design": {"channel": "Ge", "host": "Ti", "guest": null, "share": 0.2, "nitrogen": 0}, "what": "one periodic stack of amorphous TiO₂ and Ge(001), with two interfaces", "formula": "Ti42Ge88O100", "method": "A stack is periodic, with two abrupt interfaces on Ge(001), and has no native oxide, interlayer, hydrogen or fixed charge. The insulator has just enough extra anions to take the electrons of the faces' cut bonds. The insulator was melted and quenched between the faces by the learned potential PET-MAD, with every mass set to 25 u, under restraints that keep the channel whole, its back bonds free of anions, the anions apart and the film unpolarised. Then r²SCAN relaxed it for up to about eight steps at one k-point, with the channel's inner planes held, and lined up the two sides by the potentials at their atoms. The insulator's edges are medians over 6 cells of the glass alone, which PET-MAD quenched and r²SCAN relaxed. They are from PBE0 with 1/ε∞ of exact exchange, in one snapshot of PET-MAD's zero-point and 300 K vibrations. The channel's edges are HSE06's at r²SCAN's lattice, with the valence edge raised as spin–orbit coupling raises r²SCAN's. The code is our DFT code, but for the channel's lattice and spin–orbit shift and the glass's ε∞, which are VASP's.", "check_against_measurements": {"summary": "This method failed its check, against internal photoemission from one group on 12 channels and photoemission from seven groups on silicon. Between channels, a change in the insulator's conduction edge over the channel's valence edge was 0.68 eV off (root mean square), where 0.5 was allowed and predicting no change gives 0.70. A change of insulator was 0.69 eV off for electrons, against 0.64, and 0.87 for holes, against 0.92. Without silica, both were about twice as far off as predicting no change. Against internal photoemission, the conduction edges of insulators other than silica lay 0.5 eV too low on silicon, on average, and 0.5 eV too high on germanium. Barriers for holes were 0.7 eV too high on average, and Al₂O₃'s and HfO₂'s on silicon 0.9 to 2.3 eV too high. Nine of the alloy channels weren't compared, SiGe among them. The channel's gap, which the barrier for electrons subtracts, is unchecked, as are the density, the permittivity and the bonds.", "properties": {}}, "caveats": ["The potential feels no long-range field, and it sets where the ions near the interface end up, and so the interface's dipole. Melting eight pairs again in r²SCAN moved their mean barriers by up to 0.7 eV, and the standard errors leave that out.", "A stack has a gap if r²SCAN gives it over 0.3 eV at its one k-point. The others are averaged in, and the mean is unsound if they are the majority.", "By our own rule, a cell is partly crystallised if its cations' strongest Bragg peak is over half a perfect crystal's. Glassy ones have 0.15 to 0.4 of it, and some lie between.", "The hybrid's gaps of these glasses can miss those of real films by about 2 eV either way. Silica's is 9.9 eV against a measured 8.9 (Afanas'ev and Stesmans, 2000)."], "this_stack": {"electron_barrier_ev": 0.801, "hole_barrier_ev": 3.241, "r2scan_gap_at_one_k_point_ev": 0.662}, "mean_of_all_stacks": {"electron_barrier_ev": 0.962, "hole_barrier_ev": 3.081, "percent_with_a_gap": 100.0}, "partly_crystallised": false, "strongest_bragg_peak_of_the_cations": 0.141, "mean_atom_of_the_channel_faces": {"bonds_to_insulator_anions": 2.125, "bonds_to_insulator_cations": 0.062, "bonds_along_the_face": 0.0, "share_with_under_four_bonds": 0.0}, "largest_force_left_ev_angstrom": 0.04, "quench_ps": 14.4, "structure_from_learned_potential": {"lattice_angstrom": [[11.361, 0.0, 0.0], [0.0, 11.361, 0.0], [0.0, 0.0, 32.155]], "sites_fractional": [["Ge", 0.008, 0.0266, 0.4439], ["Ge", 0.2322, 0.2121, 0.4411], ["Ge", 0.0291, 0.5158, 0.4454], ["Ge", 0.2416, 0.7217, 0.4394], ["Ge", 0.5298, 0.0109, 0.4477], ["Ge", 0.7273, 0.2421, 0.4388], ["Ge", 0.5243, 0.4884, 0.4434], ["Ge", 0.723, 0.7051, 0.4474], ["Ge", 0.1274, 0.3648, 0.4007], ["Ge", 0.3798, 0.1093, 0.3961], ["Ge", 0.1235, 0.8775, 0.4021], ["Ge", 0.3858, 0.6102, 0.3993], ["Ge", 0.6247, 0.372, 0.3915], ["Ge", 0.8688, 0.1234, 0.3974], ["Ge", 0.631, 0.8637, 0.402], ["Ge", 0.8718, 0.6139, 0.4016], ["Ge", 0.9967, 0.2505, 0.3548], ["Ge", 0.2459, 0.9955, 0.3537], ["Ge", 0.9961, 0.7491, 0.3573], ["Ge", 0.2498, 0.4946, 0.3552], ["Ge", 0.4933, 0.2456, 0.3523], ["Ge", 0.7472, 0.9935, 0.3546], ["Ge", 0.501, 0.748, 0.3557], ["Ge", 0.7526, 0.4998, 0.3527], ["Ge", 0.125, 0.125, 0.3091], ["Ge", 0.375, 0.375, 0.3091], ["Ge", 0.125, 0.625, 0.3091], ["Ge", 0.375, 0.875, 0.3091], ["Ge", 0.625, 0.125, 0.3091], ["Ge", 0.875, 0.375, 0.3091], ["Ge", 0.625, 0.625, 0.3091], ["Ge", 0.875, 0.875, 0.3091], ["Ge", 0.0, 0.0, 0.265], ["Ge", 0.25, 0.25, 0.265], ["Ge", 0.0, 0.5, 0.265], ["Ge", 0.25, 0.75, 0.265], ["Ge", 0.5, 0.0, 0.265], ["Ge", 0.75, 0.25, 0.265], ["Ge", 0.5, 0.5, 0.265], ["Ge", 0.75, 0.75, 0.265], ["Ge", 0.125, 0.375, 0.2208], ["Ge", 0.375, 0.125, 0.2208], ["Ge", 0.125, 0.875, 0.2208], ["Ge", 0.375, 0.625, 0.2208], ["Ge", 0.625, 0.375, 0.2208], ["Ge", 0.875, 0.125, 0.2208], ["Ge", 0.625, 0.875, 0.2208], ["Ge", 0.875, 0.625, 0.2208], ["Ge", 0.0, 0.25, 0.1767], ["Ge", 0.25, 0.0, 0.1767], ["Ge", 0.0, 0.75, 0.1767], ["Ge", 0.25, 0.5, 0.1767], ["Ge", 0.5, 0.25, 0.1767], ["Ge", 0.75, 0.0, 0.1767], ["Ge", 0.5, 0.75, 0.1767], ["Ge", 0.75, 0.5, 0.1767], ["Ge", 0.125, 0.125, 0.1325], ["Ge", 0.375, 0.375, 0.1325], ["Ge", 0.125, 0.625, 0.1325], ["Ge", 0.375, 0.875, 0.1325], ["Ge", 0.625, 0.125, 0.1325], ["Ge", 0.875, 0.375, 0.1325], ["Ge", 0.625, 0.625, 0.1325], ["Ge", 0.875, 0.875, 0.1325], ["Ge", 0.0089, 0.9962, 0.0894], ["Ge", 0.2464, 0.2536, 0.0862], ["Ge", 0.0009, 0.508, 0.0865], ["Ge", 0.2511, 0.747, 0.0893], ["Ge", 0.5003, 0.0013, 0.0873], ["Ge", 0.747, 0.252, 0.0908], ["Ge", 0.51, 0.4931, 0.0885], ["Ge", 0.7478, 0.7491, 0.0874], ["Ge", 0.1332, 0.3941, 0.0409], ["Ge", 0.3683, 0.1198, 0.043], ["Ge", 0.1204, 0.86, 0.0446], ["Ge", 0.3911, 0.633, 0.0492], ["Ge", 0.6064, 0.344, 0.0437], ["Ge", 0.887, 0.1355, 0.0525], ["Ge", 0.6252, 0.8756, 0.0433], ["Ge", 0.8676, 0.6251, 0.0411], ["Ge", 0.9741, 0.286, 0.0064], ["Ge", 0.2587, 0.9671, 0.0011], ["Ge", 0.9677, 0.7781, 0.9966], ["Ge", 0.2927, 0.5075, 0.0004], ["Ge", 0.4293, 0.2539, 0.9865], ["Ge", 0.7759, 0.9986, 0.0122], ["Ge", 0.4809, 0.7711, 0.9982], ["Ge", 0.7521, 0.4647, 0.0087], ["O", 0.5118, 0.7051, 0.9492], ["O", 0.4067, 0.4083, 0.9853], ["O", 0.1167, 0.8297, 0.8767], ["O", 0.2968, 0.2139, 0.8092], ["Ti", 0.4897, 0.9849, 0.5334], ["O", 0.1062, 0.7397, 0.5582], ["O", 0.2123, 0.2567, 0.8859], ["Ti", 0.7787, 0.6636, 0.5479], ["O", 0.0684, 0.085, 0.8934], ["O", 0.2216, 0.165, 0.6714], ["O", 0.5011, 0.5516, 0.8928], ["O", 0.7144, 0.0942, 0.9758], ["Ti", 0.4598, 0.2305, 0.4954], ["O", 0.8811, 0.7507, 0.8658], ["O", 0.9205, 0.014, 0.4894], ["Ti", 0.8566, 0.0439, 0.6383], ["Ti", 0.8164, 0.8565, 0.72], ["Ti", 0.8104, 0.3412, 0.5377], ["O", 0.0863, 0.3644, 0.6962], ["O", 0.5542, 0.7032, 0.7696], ["O", 0.8828, 0.7507, 0.5744], ["Ti", 0.6468, 0.1138, 0.8381], ["Ti", 0.6433, 0.6176, 0.9238], ["O", 0.4972, 0.1591, 0.5446], ["O", 0.8827, 0.4378, 0.8215], ["O", 0.9701, 0.1342, 0.6622], ["Ti", 0.7719, 0.8358, 0.8927], ["O", 0.509, 0.3834, 0.4845], ["Ti", 0.1269, 0.6958, 0.779], ["Ti", 0.542, 0.7221, 0.708], ["O", 0.7028, 0.7222, 0.7107], ["Ti", 0.3861, 0.159, 0.6686], ["O", 0.4963, 0.1888, 0.6271], ["Ti", 0.1557, 0.507, 0.7103], ["O", 0.6003, 0.2818, 0.8382], ["O", 0.769, 0.7333, 0.7883], ["O", 0.5921, 0.9359, 0.4952], ["O", 0.3738, 0.8766, 0.9808], ["O", 0.2573, 0.0076, 0.8532], ["O", 0.6433, 0.7154, 0.5755], ["O", 0.5122, 0.5675, 0.7059], ["Ti", 0.0097, 0.8537, 0.5801], ["Ti", 0.0869, 0.7629, 0.6778], ["O", 0.3733, 0.9943, 0.6438], ["Ti", 0.1866, 0.1439, 0.8422], ["Ti", 0.9271, 0.1204, 0.7741], ["Ti", 0.6134, 0.1558, 0.5943], ["O", 0.0847, 0.8531, 0.7769], ["O", 0.8109, 0.1303, 0.8189], ["O", 0.4442, 0.0903, 0.7174], ["O", 0.5268, 0.2169, 0.9468], ["Ti", 0.0535, 0.9219, 0.9142], ["O", 0.4299, 0.8476, 0.7198], ["Ti", 0.928, 0.4281, 0.7676], ["Ti", 0.6982, 0.6068, 0.7648], ["O", 0.0278, 0.1233, 0.8214], ["Ti", 0.5517, 0.827, 0.5967], ["O", 0.0324, 0.8597, 0.6348], ["O", 0.255, 0.7506, 0.6395], ["O", 0.7346, 0.1424, 0.8905], ["O", 0.2744, 0.4647, 0.7446], ["O", 0.3058, 0.2642, 0.4862], ["O", 0.7154, 0.4806, 0.8876], ["O", 0.6299, 0.9262, 0.9254], ["O", 0.4821, 0.3491, 0.7576], ["Ti", 0.4534, 0.2662, 0.802], ["Ti", 0.3123, 0.8625, 0.8326], ["O", 0.8922, 0.9639, 0.8981], ["O", 0.2921, 0.5133, 0.6685], ["O", 0.6846, 0.942, 0.8437], ["O", 0.4995, 0.7791, 0.6501], ["O", 0.4349, 0.8506, 0.56], ["Ti", 0.4684, 0.9868, 0.7572], ["O", 0.4727, 0.8837, 0.8194], ["Ti", 0.5779, 0.4452, 0.8519], ["O", 0.2878, 0.2129, 0.9645], ["O", 0.865, 0.3784, 0.9838], ["O", 0.2866, 0.6068, 0.9576], ["Ti", 0.1633, 0.1696, 0.9352], ["O", 0.1156, 0.1274, 0.4639], ["Ti", 0.5321, 0.8915, 0.8804], ["O", 0.0432, 0.5366, 0.7544], ["O", 0.4157, 0.3988, 0.8379], ["O", 0.6707, 0.5292, 0.9681], ["Ti", 0.0184, 0.6806, 0.8769], ["Ti", 0.3671, 0.6383, 0.9087], ["Ti", 0.3487, 0.8629, 0.6679], ["O", 0.2632, 0.6892, 0.4927], ["O", 0.735, 0.1372, 0.6321], ["O", 0.0848, 0.9856, 0.5532], ["O", 0.2351, 0.5432, 0.5741], ["O", 0.5991, 0.9843, 0.5826], ["O", 0.7888, 0.7292, 0.4957], ["Ti", 0.0841, 0.2039, 0.6933], ["Ti", 0.8729, 0.4304, 0.8769], ["O", 0.1937, 0.8978, 0.6967], ["Ti", 0.2258, 0.5965, 0.6279], ["O", 0.1216, 0.6288, 0.4247], ["O", 0.6314, 0.5193, 0.8084], ["O", 0.8094, 0.5026, 0.5482], ["O", 0.7589, 0.727, 0.9341], ["Ti", 0.1651, 0.6188, 0.5303], ["O", 0.0562, 0.5311, 0.4994], ["O", 0.6282, 0.7549, 0.8695], ["O", 0.0256, 0.7767, 0.945], ["O", 0.0853, 0.1012, 0.7422], ["O", 0.1405, 0.4017, 0.8209], ["O", 0.6167, 0.599, 0.4649], ["O", 0.2643, 0.7316, 0.8064], ["O", 0.8832, 0.9975, 0.5827], ["O", 0.0835, 0.6044, 0.6564], ["O", 0.8832, 0.9084, 0.9873], ["O", 0.0525, 0.6405, 0.8263], ["Ti", 0.6258, 0.099, 0.9289], ["O", 0.4093, 0.0522, 0.4845], ["O", 0.402, 0.3129, 0.6828], ["O", 0.9336, 0.2365, 0.5477], ["O", 0.9535, 0.7803, 0.7094], ["O", 0.5247, 0.0619, 0.8784], ["O", 0.9718, 0.5356, 0.8994], ["O", 0.3047, 0.9656, 0.7758], ["O", 0.7934, 0.927, 0.6717], ["Ti", 0.9068, 0.1257, 0.8698], ["O", 0.9176, 0.2752, 0.8864], ["Ti", 0.409, 0.4389, 0.7149], ["O", 0.8666, 0.9875, 0.7508], ["O", 0.6279, 0.9224, 0.7578], ["Ti", 0.9635, 0.0771, 0.54], ["Ti", 0.1657, 0.9592, 0.7473], ["O", 0.691, 0.2763, 0.565], ["O", 0.2622, 0.5571, 0.8786], ["O", 0.9214, 0.2669, 0.7521], ["O", 0.5287, 0.1104, 0.7956], ["O", 0.5958, 0.1608, 0.459], ["O", 0.0395, 0.224, 0.9622], ["O", 0.3803, 0.801, 0.8847], ["Ti", 0.6337, 0.822, 0.8013], ["O", 0.1766, 0.6821, 0.7233], ["Ti", 0.2502, 0.4038, 0.8542], ["O", 0.1726, 0.0011, 0.9543], ["O", 0.7873, 0.3166, 0.4815], ["O", 0.8015, 0.4969, 0.7444]]}, "structure_after_r2scan": {"lattice_angstrom": [[11.361, 0.0, 0.0], [0.0, 11.361, 0.0], [0.0, 0.0, 32.155]], "sites_fractional": [["Ge", 0.0104, 0.0301, 0.4414], ["Ge", 0.2337, 0.2145, 0.4386], ["Ge", 0.0289, 0.52, 0.4424], ["Ge", 0.2389, 0.725, 0.437], ["Ge", 0.5263, 0.016, 0.444], ["Ge", 0.7279, 0.2435, 0.4364], ["Ge", 0.5256, 0.4927, 0.4408], ["Ge", 0.7222, 0.7078, 0.4441], ["Ge", 0.1271, 0.3666, 0.4003], ["Ge", 0.3794, 0.1114, 0.3947], ["Ge", 0.1239, 0.8806, 0.4012], ["Ge", 0.384, 0.6128, 0.399], ["Ge", 0.6264, 0.3743, 0.3903], ["Ge", 0.869, 0.1243, 0.3963], ["Ge", 0.6298, 0.8668, 0.4012], ["Ge", 0.8705, 0.6153, 0.4003], ["Ge", 0.9975, 0.2514, 0.3537], ["Ge", 0.2465, 0.9968, 0.3524], ["Ge", 0.9976, 0.7494, 0.3564], ["Ge", 0.2493, 0.4962, 0.3545], ["Ge", 0.4945, 0.2469, 0.3513], ["Ge", 0.7476, 0.9942, 0.3534], ["Ge", 0.501, 0.7481, 0.3548], ["Ge", 0.7537, 0.501, 0.3511], ["Ge", 0.125, 0.125, 0.3091], ["Ge", 0.375, 0.375, 0.3091], ["Ge", 0.125, 0.625, 0.3091], ["Ge", 0.375, 0.875, 0.3091], ["Ge", 0.625, 0.125, 0.3091], ["Ge", 0.875, 0.375, 0.3091], ["Ge", 0.625, 0.625, 0.3091], ["Ge", 0.875, 0.875, 0.3091], ["Ge", 0.0, 0.0, 0.265], ["Ge", 0.25, 0.25, 0.265], ["Ge", 0.0, 0.5, 0.265], ["Ge", 0.25, 0.75, 0.265], ["Ge", 0.5, 0.0, 0.265], ["Ge", 0.75, 0.25, 0.265], ["Ge", 0.5, 0.5, 0.265], ["Ge", 0.75, 0.75, 0.265], ["Ge", 0.125, 0.375, 0.2208], ["Ge", 0.375, 0.125, 0.2208], ["Ge", 0.125, 0.875, 0.2208], ["Ge", 0.375, 0.625, 0.2208], ["Ge", 0.625, 0.375, 0.2208], ["Ge", 0.875, 0.125, 0.2208], ["Ge", 0.625, 0.875, 0.2208], ["Ge", 0.875, 0.625, 0.2208], ["Ge", 0.0, 0.25, 0.1767], ["Ge", 0.25, 0.0, 0.1767], ["Ge", 0.0, 0.75, 0.1767], ["Ge", 0.25, 0.5, 0.1767], ["Ge", 0.5, 0.25, 0.1767], ["Ge", 0.75, 0.0, 0.1767], ["Ge", 0.5, 0.75, 0.1767], ["Ge", 0.75, 0.5, 0.1767], ["Ge", 0.125, 0.125, 0.1325], ["Ge", 0.375, 0.375, 0.1325], ["Ge", 0.125, 0.625, 0.1325], ["Ge", 0.375, 0.875, 0.1325], ["Ge", 0.625, 0.125, 0.1325], ["Ge", 0.875, 0.375, 0.1325], ["Ge", 0.625, 0.625, 0.1325], ["Ge", 0.875, 0.875, 0.1325], ["Ge", 0.006, 0.9983, 0.0892], ["Ge", 0.2463, 0.2532, 0.0861], ["Ge", 0.0021, 0.5078, 0.086], ["Ge", 0.2494, 0.7482, 0.0888], ["Ge", 0.499, 0.0014, 0.0869], ["Ge", 0.7445, 0.2538, 0.0905], ["Ge", 0.5085, 0.4938, 0.0881], ["Ge", 0.7474, 0.7496, 0.0873], ["Ge", 0.1329, 0.3917, 0.0395], ["Ge", 0.3658, 0.1195, 0.0418], ["Ge", 0.1173, 0.8623, 0.0436], ["Ge", 0.3872, 0.6316, 0.0476], ["Ge", 0.6028, 0.3444, 0.0422], ["Ge", 0.882, 0.1352, 0.0513], ["Ge", 0.6227, 0.8745, 0.0422], ["Ge", 0.8672, 0.6255, 0.0405], ["Ge", 0.9723, 0.2841, 0.006], ["Ge", 0.2565, 0.9664, 1.0], ["Ge", 0.9646, 0.7809, 0.9959], ["Ge", 0.2923, 0.5065, 0.9978], ["Ge", 0.4256, 0.2541, 0.986], ["Ge", 0.7717, 0.9986, 0.0108], ["Ge", 0.4767, 0.7699, 0.9968], ["Ge", 0.7522, 0.4644, 0.0095], ["O", 0.51, 0.703, 0.9475], ["O", 0.4063, 0.4093, 0.9815], ["O", 0.1102, 0.8332, 0.8754], ["O", 0.2956, 0.2253, 0.8102], ["Ti", 0.4935, 0.9886, 0.5298], ["O", 0.1166, 0.7274, 0.5659], ["O", 0.2077, 0.2583, 0.8843], ["Ti", 0.7831, 0.6653, 0.5439], ["O", 0.0663, 0.0863, 0.8909], ["O", 0.2178, 0.1755, 0.6695], ["O", 0.504, 0.5556, 0.8893], ["O", 0.709, 0.0887, 0.9724], ["Ti", 0.4618, 0.2348, 0.4926], ["O", 0.8765, 0.753, 0.8613], ["O", 0.9225, 0.0162, 0.4872], ["Ti", 0.8585, 0.0416, 0.6351], ["Ti", 0.8125, 0.8609, 0.7179], ["Ti", 0.8148, 0.3423, 0.535], ["O", 0.0696, 0.3717, 0.6925], ["O", 0.5565, 0.7093, 0.7657], ["O", 0.8907, 0.7538, 0.5686], ["Ti", 0.6448, 0.1225, 0.8353], ["Ti", 0.6411, 0.6122, 0.9236], ["O", 0.5042, 0.1606, 0.5416], ["O", 0.8821, 0.445, 0.8163], ["O", 0.971, 0.1354, 0.6582], ["Ti", 0.7671, 0.8371, 0.8896], ["O", 0.5099, 0.3863, 0.4817], ["Ti", 0.125, 0.7, 0.7752], ["Ti", 0.5381, 0.7296, 0.7039], ["O", 0.6996, 0.7233, 0.7059], ["Ti", 0.3835, 0.165, 0.6643], ["O", 0.5006, 0.1873, 0.6246], ["Ti", 0.1463, 0.5125, 0.7038], ["O", 0.6005, 0.2896, 0.8329], ["O", 0.7728, 0.7482, 0.7816], ["O", 0.5963, 0.9435, 0.4921], ["O", 0.3701, 0.8749, 0.9788], ["O", 0.2543, 0.0077, 0.849], ["O", 0.6493, 0.7166, 0.5725], ["O", 0.4959, 0.5791, 0.7002], ["Ti", 0.0163, 0.8531, 0.5782], ["Ti", 0.083, 0.7701, 0.6755], ["O", 0.3617, 0.0038, 0.6392], ["Ti", 0.1827, 0.1449, 0.8412], ["Ti", 0.9238, 0.1256, 0.7717], ["Ti", 0.6171, 0.1571, 0.591], ["O", 0.0852, 0.8587, 0.7737], ["O", 0.8097, 0.1346, 0.8162], ["O", 0.4393, 0.0997, 0.7135], ["O", 0.515, 0.2089, 0.9442], ["Ti", 0.0482, 0.9241, 0.9135], ["O", 0.4281, 0.8558, 0.716], ["Ti", 0.9237, 0.4336, 0.7621], ["Ti", 0.7014, 0.6183, 0.7599], ["O", 0.0268, 0.1262, 0.8187], ["Ti", 0.5577, 0.8299, 0.5929], ["O", 0.027, 0.8698, 0.6334], ["O", 0.2554, 0.7561, 0.637], ["O", 0.7309, 0.1479, 0.8875], ["O", 0.2641, 0.4629, 0.7375], ["O", 0.3077, 0.2678, 0.4835], ["O", 0.7157, 0.4834, 0.8836], ["O", 0.6271, 0.9262, 0.9204], ["O", 0.4724, 0.3544, 0.7517], ["Ti", 0.4509, 0.2751, 0.7976], ["Ti", 0.3123, 0.8645, 0.8279], ["O", 0.8883, 0.9658, 0.8948], ["O", 0.2773, 0.5191, 0.6616], ["O", 0.6809, 0.9516, 0.8382], ["O", 0.4999, 0.7918, 0.6463], ["O", 0.4412, 0.852, 0.5565], ["Ti", 0.4672, 0.9961, 0.7536], ["O", 0.4709, 0.8897, 0.8136], ["Ti", 0.5796, 0.4538, 0.8469], ["O", 0.2783, 0.2206, 0.9649], ["O", 0.8632, 0.3776, 0.9842], ["O", 0.286, 0.6037, 0.9538], ["Ti", 0.1583, 0.1718, 0.9348], ["O", 0.1181, 0.1294, 0.4617], ["Ti", 0.5299, 0.8962, 0.8753], ["O", 0.0385, 0.5431, 0.7502], ["O", 0.4193, 0.4091, 0.8325], ["O", 0.6722, 0.5246, 0.9666], ["Ti", 0.0136, 0.6863, 0.8736], ["Ti", 0.3667, 0.6384, 0.9057], ["Ti", 0.3467, 0.8709, 0.6638], ["O", 0.2541, 0.7004, 0.4914], ["O", 0.7391, 0.1368, 0.6288], ["O", 0.0879, 0.979, 0.5496], ["O", 0.2397, 0.5374, 0.5694], ["O", 0.6048, 0.986, 0.5796], ["O", 0.7901, 0.7317, 0.4924], ["Ti", 0.0786, 0.2099, 0.6903], ["Ti", 0.8721, 0.4349, 0.872], ["O", 0.1923, 0.9039, 0.694], ["Ti", 0.2142, 0.607, 0.6208], ["O", 0.1202, 0.6325, 0.4217], ["O", 0.6357, 0.5285, 0.8038], ["O", 0.8141, 0.5047, 0.5444], ["O", 0.7551, 0.7251, 0.9296], ["Ti", 0.1651, 0.619, 0.5283], ["O", 0.055, 0.5379, 0.497], ["O", 0.6279, 0.7637, 0.8626], ["O", 0.0192, 0.7784, 0.9434], ["O", 0.0821, 0.1089, 0.739], ["O", 0.1411, 0.4082, 0.8184], ["O", 0.6146, 0.605, 0.4625], ["O", 0.2654, 0.734, 0.8012], ["O", 0.885, 0.9976, 0.5794], ["O", 0.0741, 0.6159, 0.6515], ["O", 0.8778, 0.9087, 0.985], ["O", 0.0525, 0.6476, 0.8229], ["Ti", 0.6216, 0.0997, 0.9261], ["O", 0.4095, 0.0546, 0.4827], ["O", 0.3995, 0.3224, 0.6749], ["O", 0.9378, 0.2357, 0.5445], ["O", 0.9505, 0.7852, 0.7074], ["O", 0.5222, 0.0657, 0.874], ["O", 0.9696, 0.5389, 0.8951], ["O", 0.3038, 0.9751, 0.7716], ["O", 0.7908, 0.9269, 0.6685], ["Ti", 0.9048, 0.1286, 0.8675], ["O", 0.9174, 0.2802, 0.8814], ["Ti", 0.3997, 0.4447, 0.7086], ["O", 0.8655, 0.9938, 0.7468], ["O", 0.6263, 0.9296, 0.7524], ["Ti", 0.9663, 0.0762, 0.5374], ["Ti", 0.1637, 0.9672, 0.7443], ["O", 0.6957, 0.2792, 0.5629], ["O", 0.2688, 0.5533, 0.8749], ["O", 0.9152, 0.2699, 0.7487], ["O", 0.5261, 0.1183, 0.7914], ["O", 0.5938, 0.1649, 0.4555], ["O", 0.0295, 0.2212, 0.9599], ["O", 0.3813, 0.8026, 0.8791], ["Ti", 0.6347, 0.8316, 0.7969], ["O", 0.1728, 0.6856, 0.7191], ["Ti", 0.253, 0.3996, 0.8505], ["O", 0.1704, 0.0028, 0.9526], ["O", 0.7868, 0.3172, 0.4797], ["O", 0.7989, 0.5037, 0.7387]]}, "definitions": "The barrier for holes is the channel's valence edge less the insulator's, and that for electrons is the insulator's conduction edge less the channel's. By our own rule, the glass's valence edge passes over one filled level for every 20 anions, which in oxides usually puts it 0.2 to 0.7 eV under the highest, and with nitrogen can put it further. Its conduction edge passes over up to as many empty levels that are spread over fewer than ten atoms.", "run_times": ["r²SCAN and HSE06 on the channel's crystal in our DFT code (8 atoms): 44 s on 16 vCPUs (Intel Xeon).", "melt, quench and vibrations of the glass with PET-MAD, 6 runs (105 atoms): 1,273 to 3,228 s each on 4 vCPUs (AMD EPYC, Intel Xeon).", "r²SCAN relaxation of the glass in our DFT code, 6 runs (105 atoms): 143 to 1,404 s each on 16 vCPUs (AMD EPYC, Intel Xeon).", "levels of the glass in our DFT code, once with HSE06 and twice with dielectric-dependent PBE0, 6 runs (105 atoms): 282 to 732 s each on 16 vCPUs (AMD EPYC).", "melt and quench of the insulator on the channel with PET-MAD, 10 runs (230 atoms): 546 to 1,151 s each on 16 vCPUs (AMD EPYC, Intel Xeon).", "r²SCAN relaxation of the stack in our DFT code, 10 runs (230 atoms): 224 to 449 s each on 16 vCPUs (AMD EPYC, Intel Xeon)."]}